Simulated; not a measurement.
{"formula": "Nb2Ru5GeB2", "space_group": "P4/mbm", "property": "electric field gradients and quadrupole couplings", "method": {"name": "r²SCAN", "program": "dft", "known_error": "In our tests on 74 crystals, 83 quadrupole couplings of various elements lay typically 10% from the measured ones, and within 25% four times in five, though small ones can be far off."}, "notes": ["The gradients are for atoms at rest. Vzz is the tensor's principal value of largest size. A coupling is the size of eQVzz/h, for the isotope's tabulated quadrupole moment Q (Stone, IAEA, INDC(NDS)-0833, 2021). A site's number counts its element's sites in the structure's order."], "caution": "Some of these results are doubtful; see the notes after them.", "structure": {"cell": {"a": 9.277, "c": 2.959}, "sites": [["Nb", "4g", 0.1766, 0.6766, 0], ["Ru", "2c", 0, 0.5, 0.5], ["Ru", "8j", 0.0684, 0.2141, 0.5], ["Ge", "2a", 0, 0, 0], ["B", "4g", 0.3761, 0.8761, 0]], "relaxed_in": "r²SCAN", "starting_structure": "a calculated one from the Alexandria database"}, "values": {"sites": {"Nb": {"Vzz_1e21_V_per_m2": 6.61, "asymmetry": 0.53, "isotope": "93Nb", "quadrupole_coupling_size_MHz": 51.2, "highest_NQR_line_MHz": 8.33}, "Ru1": {"Vzz_1e21_V_per_m2": 4.69, "asymmetry": 0.18, "isotope": "101Ru", "quadrupole_coupling_size_MHz": 52.2, "highest_NQR_line_MHz": 15.6}, "Ru2": {"Vzz_1e21_V_per_m2": -2.58, "asymmetry": 0.21, "isotope": "101Ru", "quadrupole_coupling_size_MHz": 28.7, "highest_NQR_line_MHz": 8.52}, "Ge": {"Vzz_1e21_V_per_m2": 6.8, "asymmetry": 0.0, "isotope": "73Ge", "quadrupole_coupling_size_MHz": 32.2, "highest_NQR_line_MHz": 5.37}, "B": {"Vzz_1e21_V_per_m2": 0.14, "asymmetry": 0.74, "Vzz_axis": "at right angles to c", "isotope": "11B", "quadrupole_coupling_size_MHz": 0.139, "highest_NQR_line_MHz": 0.075}}}, "ground_state": {"method": "r²SCAN", "program": "dft", "energy_above_hull_meV_per_atom": 0, "magnetic_order": "none"}, "notes_on_the_results": {"notes": ["By Löwdin's projections, B's p orbital along the axis of Vzz holds 0.88 electrons, and the two across it 0.86 each on average. These counts move charge from anions to cations, so they compare only between sites with like neighbours, and to about 0.03 electron. In our tests an imbalance of under 0.2 electron followed the gradient poorly.", "At Nb, Ru1, Ru2 and Ge, a coarser mesh of k-points may change the gradient by up to a quarter, or by 0.04 × 10²¹ V/m² where it is small."]}, "run_times": {"this_property": ["r²SCAN single point with electric field gradients, 2 runs (20 atoms): 18 s (352 k-points) and 33 s (700 k-points) on 16 vCPUs (Intel Xeon).", "r²SCAN single point (20 atoms, 352 k-points): 27 s on 16 vCPUs (Intel Xeon).", "Together these used 21 vCPU-minutes."]}}